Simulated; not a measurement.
{"formula": "HgSn2As2", "space_group": "R-3m", "property": "one free layer's structure and bands, and the energy to peel it off the crystal", "method": {"name": "r²SCAN+rVV10", "program": "dft", "known_error": "In our tests its exfoliation energies lay within the wide scatter of measurements for three crystals and 35% under the one measurement for a fourth, and of gapless layers only graphene has been compared, whose work function it put 0.3 eV too low."}, "notes": ["The layer's values leave out spin–orbit coupling.", "The layer was relaxed with about 14 Å of vacuum between its images, keeping its symmetry, and wasn't tested for distortions or unstable vibrations. Its cell is converged to about 0.3% by its stress, with any steps made between relaxations in fixed cells.", "The space group and the ground state are the bulk crystal's, as are the sizes of the errors in the later notes, though their warnings about the method hold for the layer too."], "caution": "Some of these results are doubtful; see the notes after them.", "values": {"exfoliation_energy_meV_per_Å2": 39.6, "exfoliation_energy_meV_per_atom": 111, "exfoliation_energy_from_a_better_stacking_meV_per_Å2": 45.1, "layer_band_gap_eV": 0.0, "layer_states_at_fermi_level_per_eV_per_atom": 0.26, "layer_work_function_eV": 4.96, "layer_magnetic_order": "none", "layer_thickness_between_outermost_nuclei_Å": 6.7, "layer_strain_when_freed_percent": 0.0, "layer_spacing_in_the_crystal_Å": 9.06, "shortest_contact_between_layers_Å": 3.23}, "structure": {"free_layer": {"layer_group_in_its_standard_setting": "p-3m1", "cell": {"a": 4.022, "b": 4.022, "gamma": 120.0}, "columns": ["element", "x", "y", "height_Å"], "atoms": [["Hg", 0.0, 0.0, 0.0], ["Sn", 0.6667, 0.3333, -2.082], ["Sn", 0.3333, 0.6667, 2.082], ["As", 0.3333, 0.6667, -3.351], ["As", 0.6667, 0.3333, 3.351]], "relaxed_in": "r²SCAN+rVV10"}, "bulk_crystal": {"cell": {"a": 4.022, "c": 27.169}, "sites": [["Hg", "3a", 0, 0, 0], ["Sn", "6c", 0, 0, 0.4102], ["As", "6c", 0, 0, 0.2079]], "relaxed_in": "r²SCAN+rVV10", "starting_structure": "a calculated one from the Alexandria database"}}, "ground_state": {"method": "r²SCAN+rVV10", "program": "dft", "energy_above_hull_meV_per_atom": 93, "magnetic_order": "none"}, "notes_on_the_results": {"notes": ["By an estimate from runs of rigid layers, the crystal would gain 5.6 meV/Å² by sliding its layers to another stacking.", "The shortest contact between the crystal's layers is As–As, which may be partly a chemical bond, unlike those in the van der Waals crystals of our tests."]}, "run_times": {"this_property": ["r²SCAN+rVV10 single point, 8 runs (5 atoms): from 13 s (196 k-points, cell with vacuum) to 53 s (1,568 k-points) on 4 vCPUs (AMD EPYC), summing to 3.7 min.", "r²SCAN+rVV10 single point, 15 runs (5 atoms, 1,568 k-points): 17 to 30 s each on 16 vCPUs (AMD EPYC), summing to 5.6 min.", "r²SCAN+rVV10 relaxation in a fixed cell, 2 runs (5 atoms, 196 k-points, cell with vacuum): 12 s (5 steps) and 14 s (6 steps) on 16 vCPUs (AMD EPYC).", "r²SCAN+rVV10 single point with band energies (5 atoms, 196 k-points, bands at 102 k-points, cell with vacuum): 9 s on 16 vCPUs (AMD EPYC).", "Together these used 1.9 vCPU-hours."]}}